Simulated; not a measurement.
{"fragment": "CH3CH2C", "formula": "C3H5", "face": "η₂-CuAl(001)", "about": "Part of a network of reactions for the thermal atomic layer deposition of CuAl on itself. The slab was cut from the crystal at rev-vdW-DF2's lattice (a = 12.064, b = 4.085, c = 6.914 Å), and is 11.3 Å thick, with its lowest 70% of atoms held and Al and Cu outermost. That cell is monoclinic, with β = 124.9°. In rev-vdW-DF2 it had the lowest surface energy of 43 endings of 6 low-index faces that aren't polar, each in its smallest cell, at chemical potentials midway between those of the film's equilibria with its two neighbouring solids. In rev-vdW-DF2's tests of this slab with Cl, CO and an adatom, a finer k-mesh than the energies' moved an energy of adsorption by up to 0.02 eV (1.6%), a wider cell (where the site was the same) by 0.01 eV (1.1%), and more held layers by 0.05 eV (3.6%), where the percentages are of those energies' mean size. The film is taken to be this form of the crystal, though it may grow in another, or be amorphous.", "method": "Plane-wave PAW DFT. rev-vdW-DF2 made the structures and vibrations, from starts that learned potentials proposed, and r²SCAN+rVV10, optB88-vdW and RPBE are single points on those structures. optB88-vdW is close kin to rev-vdW-DF2, so their agreement shows little, and RPBE has no dispersion, so it binds large fragments too weakly. A star marks what is adsorbed. Each fragment is alone in its cell on a clean face, where a film that grows is crowded and rough. Energies are electronic, with no zero-point energy unless they say so. The slab is Al60Cu55, with its lowest 80 atoms held, in a cell of 1.23 nm² by 30 Å, with a dipole correction. Its k-mesh is 2×2 shifted for structures and 3×3 shifted for energies, which are extrapolated from a Gaussian smearing of 0.2 eV. Each energy had a search for lower electronic states. rev-vdW-DF2's also tested for a magnet, and the other methods have spin only where it found one. Free molecules and solids were relaxed in rev-vdW-DF2 too, in cells and meshes of their own, and each method has one cutoff for them and the slab. Atoms count as bonded within 1.22 times the sum of their covalent radii plus 0.1 Å, and hollows of different stacking aren't told apart. Wavenumbers are with the slab held still, so by the reduced mass the stretch of a bond to one of its atoms is too low, by up to about half where that atom is much the lighter.", "search": "The learned potential PET-MAD relaxed 112 starts, which were made by docking it at random sites. It then tried 64 changes to the lowest. Another learned potential relaxed 144 more starts. DFT relaxed 4 of the proposed structures.", "known_errors": ["Against 9 binding energies of H, O and small molecules on Ru, Rh and Ir, derived from measurements, the mean absolute error was 0.33 eV (29% of the mean size) in rev-vdW-DF2, 0.49 (43%) in r²SCAN+rVV10, 0.33 (29%) in optB88-vdW and 0.29 (25%) in RPBE. In rev-vdW-DF2, all of them were too strong. RPBE's error is mostly that of NH₃ and two alkanes, which it binds too weakly or not at all. In rev-vdW-DF2, 7 differences between them of over 0.2 eV (0.61 on average) were 25% off, and 100% had the right sign. So rev-vdW-DF2 missed our pass mark (0.2 eV and 25%, with differences under 50% off and 85% right in sign). Trends between faces are barely tested. No measured case had a halogen, a precursor or a large ligand, or was on Mo or a compound.", "A random 75 early fragments were searched again, about three times as hard and from another seed. In rev-vdW-DF2 that found a state over 0.1 eV lower (3% of a mean formation energy) in 6 of them, by at most 0.8 eV. The larger ones among them had had about 50 to 65 starts on PET-MAD, where later ones have 112."], "first_starts_that_became_something_else_on_PET-MAD": {"CH3CHCH*": 2}, "formation_energy_eV": {"reaction": "3 CH4(g) → CH3CH2C* + 3.5 H2(g)", "rev-vdW-DF2": 2.66, "r²SCAN+rVV10": 2.94, "optB88-vdW": 2.57, "RPBE": 3.49, "range": "0.92 eV, 32% of their mean size (0.37 eV without RPBE)", "signs": "agree"}, "in_rev-vdW-DF2": {"bonded": "C to 2 Al and 2 Cu", "bonds_to_the_slab_Å": {"C1–Al(s)": [1.96, 1.97], "C1–Cu(s)": [2.19, 2.21]}, "own_bonds_Å": {"C1–C2": 1.53, "C2–H3": 1.11, "C2–H4": 1.1, "C2–C5": 1.53, "C5–H6": 1.1, "C5–H7": 1.1, "C5–H8": 1.1}, "bader_charge_e": -1.6, "bader_charges_e": {"C1": -1.62, "C2": 0.08, "H3": -0.02, "H4": -0.01, "C5": 0.02, "H6": -0.03, "H7": -0.01, "H8": -0.02}, "work_function_eV": {"clean": 4.09, "with_it": 3.96}, "d_band_centre_of_the_bonded_atoms_when_clean_eV": -3.45, "largest_move_of_a_slab_atom_Å": 0.31, "wavenumbers_cm-1": "38 90 117 233 258 338 396 612 756 888 1036 1041 1047 1240 1278 1347 1419 1437 1439 2890 2903 2917 2969 2995", "structure_Å": "C1 0.00 0.00 1.06; C2 -0.04 -0.06 2.59; H3 -0.18 0.96 3.01; H4 0.93 -0.41 2.98; C5 -1.15 -0.96 3.15; H6 -1.02 -2.00 2.78; H7 -1.13 -1.00 4.25; H8 -2.14 -0.61 2.83; Al(s) -0.81 -1.40 -0.05; Cu(s) 1.68 -0.99 0.02; Cu(s) -1.66 0.99 0.02; Al(s) 0.86 1.43 0.05"}, "run_times": ["a search for a fragment's poses with the learned potential PET-MAD (123 atoms): 662 s on 16 vCPUs (AMD EPYC).", "relaxations with a learned potential, and not DFT (123 atoms): 17 s on one shared H100.", "rev-vdW-DF2 relaxation of a slab, 5 runs (115 to 123 atoms): 109 to 640 s each on 16 vCPUs (AMD EPYC, Intel Xeon).", "rev-vdW-DF2 single point on a slab, with a search for lower electronic states, 3 runs (115 to 123 atoms): 36 to 521 s each on 16 vCPUs (AMD EPYC).", "r²SCAN+rVV10 single point on a slab, with a search for lower electronic states, 2 runs (115 to 123 atoms): 228 to 329 s each on 16 vCPUs (AMD EPYC, Intel Xeon).", "optB88-vdW single point on a slab, with a search for lower electronic states, 2 runs (115 to 123 atoms): 135 to 253 s each on 16 vCPUs (Intel Xeon).", "RPBE single point on a slab, with a search for lower electronic states, 2 runs (115 to 123 atoms): 59 to 85 s each on 16 vCPUs (AMD EPYC).", "rev-vdW-DF2 force constants of an adsorbate by finite differences in the DFT code, 2 runs (123 atoms): 607 to 630 s each on 16 vCPUs (AMD EPYC)."]}